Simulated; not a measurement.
{"formula": "Mg3Zn2Ga2", "space_group": "Immm", "property": "relaxed structure and formation energy", "method": {"name": "r²SCAN", "program": "dft", "known_error": "On alloys and other crystals with few anions or none in our tests, it missed measured formation enthalpies by 0.05 eV per atom and volumes by 1.5% on average. Its competing phases and elements may have used any of our builds. Put on one zero, their energies agreed within 0.13 meV per atom in nine of ten, but about one magnetic run in fifty ended in another state."}, "notes": ["A learned potential took the relaxation's first steps, and DFT finished it. No distortion of lower symmetry was looked for, except any that an order of spins or orbitals brings, so the crystal may be unstable against one.", "The hull is built from a list of measured and predicted phases of these elements, in the same method. Most of those were relaxed by a learned potential and then loosely by DFT, which in a few left the potential's cell as it was.", "The states at the Fermi level are averaged over about 0.1 eV.", "A label such as Mg1 counts that element's sites, in the structure's order.", "The formation energy is relative to hcp Mg, hcp Zn and α-Ga.", "Our list of phases has no other structure of this formula, so none was compared."], "values": {"formation_energy_eV_per_atom": -0.127, "energy_above_hull_meV_per_atom": 43, "cohesive_energy_eV_per_atom": 2.09, "band_gap_eV": 0.0, "states_at_fermi_level_per_eV_per_atom": 0.27, "unenhanced_sommerfeld_coefficient_mJ_per_K2_per_mol_of_atoms": 0.63, "density_g_per_cm3": 4.52, "volume_Å3_per_atom": 18.02, "magnetic_order": "none", "dimensions_of_bonding": 3, "is_polar": false, "nearest_neighbours_Å": {"Zn–Zn": 2.42, "Zn–Ga": 2.52, "Mg–Ga": 2.8, "Mg–Zn": 2.86}, "neighbours": {"Mg1": "8 Zn at 2.97 Å, 4 Ga at 3.04 Å and 2 Mg at 3.33 Å", "Mg2": "5 Ga (1 at 2.80 and 4 at 2.88 Å), 2 Zn at 2.86 Å and 6 Mg (4 at 3.26 and 2 at 3.33 Å)", "Zn": "1 Zn at 2.42 Å, 2 Ga at 2.52 Å and 6 Mg (2 at 2.86 and 4 at 2.97 Å)", "Ga": "2 Zn at 2.52 Å (116° apart) and 7 Mg (1 at 2.80, 4 at 2.88 and 2 at 3.04 Å)"}, "shortest_distances_of_other_pairs_Å": {"Ga–Ga": 3.33}, "lowest_mixture_of_other_formulas": [{"formula": "MgGa", "space_group": "Cmcm", "share_of_atoms": 0.571, "formation_energy_eV_per_atom": -0.173, "structure_is_by_analogy": true}, {"formula": "MgZn2", "space_group": "P6_3/mmc", "share_of_atoms": 0.429, "formation_energy_eV_per_atom": -0.165, "structure_is_from": "the Materials Project"}], "energy_above_that_mixture_meV_per_atom": 43}, "structure": {"cell": {"a": 3.329, "b": 4.269, "c": 17.752}, "sites": [["Mg", "2a", 0, 0, 0], ["Mg", "4j", 0.5, 0, 0.301], ["Zn", "4i", 0, 0, 0.4318], ["Ga", "4j", 0.5, 0, 0.1432]], "relaxed_in": "r²SCAN", "before_relaxation": {"source": "a calculated one from the Alexandria database", "space_group": "Immm", "cell": {"a": 3.395, "b": 4.31, "c": 17.884}, "sites": [["Mg", "2a", 0, 0, 0], ["Mg", "4j", 0.5, 0, 0.3009], ["Zn", "4i", 0, 0, 0.4317], ["Ga", "4j", 0.5, 0, 0.1445]]}}, "notes_on_the_results": {"notes": ["No moments survive from a start with parallel spins."]}, "run_times": {"relaxation_and_ground_state": ["The learned potential PET-MAD, first guess at the structure, which DFT may not use (7 atoms): 16 s on 4 vCPUs (AMD EPYC).", "r²SCAN single point, 4 runs (7 atoms): from 10 s (80 k-points, spin-polarised) to 19 s (336 k-points, spin-polarised, light settings) on 4 vCPUs (AMD EPYC), summing to 57 s.", "r²SCAN relaxation, 2 runs (7 atoms): 11 s (400 k-points, 6 steps) and 13 s (675 k-points, 5 steps) on 16 vCPUs (AMD EPYC).", "r²SCAN single point with band energies (7 atoms, 400 k-points, bands at 282 k-points): 11 s on 16 vCPUs (AMD EPYC).", "Together these used 14 vCPU-minutes."]}}